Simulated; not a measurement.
{"formula": "LaMgGa4", "space_group": "P6/mmm", "property": "plasma frequency and Fermi velocity", "method": {"name": "r²SCAN", "program": "The DFT code and BoltzTraP2 26.3.1", "known_error": "In our tests on 28 metals, its plasma frequencies missed the measured ones by 13% in the median and were mostly too high, most of all in the magnets Fe and FeSn, at 1.7 and 2.6 times the measured."}, "notes": ["BoltzTraP2 interpolated the bands from 850 irreducible k-points. The sums over the Fermi surface are at 300 K, without spin–orbit coupling. The plasma frequency is Drude's, unscreened. All electrons are taken to have one mean free path λ, which isn't calculated. Correlations that make electrons heavier are left out."], "structure": {"cell": {"a": 4.514, "c": 6.942}, "sites": [["La", "1a", 0, 0, 0], ["Mg", "1b", 0, 0, 0.5], ["Ga", "4h", "1/3", "2/3", 0.2962]], "relaxed_in": "r²SCAN", "starting_structure": "a calculated one from the Open Quantum Materials Database"}, "values": {"plasma_frequency_eV": 4.66, "rms_fermi_velocity_1e5_m_per_s": 7.67, "resistivity_times_mean_free_path_1e-16_ohm_m2": 18.6, "lowest_plasma_frequency_eV": 2.65, "highest_plasma_frequency_eV": 5.39, "resistivity_times_mean_free_path_along_best_axis_1e-16_ohm_m2": 14.2, "resistivity_times_mean_free_path_along_worst_axis_1e-16_ohm_m2": 48.0}, "ground_state": {"method": "r²SCAN", "program": "dft", "energy_above_hull_meV_per_atom": 17, "magnetic_order": "none"}, "notes_on_the_results": {"notes": ["The plasma frequency is 5.39 eV in the ab plane and 2.65 along c, with a root mean square of 4.66. On their own k-mesh, these sums have 0.29 states per eV and atom at the Fermi level.", "The resistivity times λ is 14.2 × 10⁻¹⁶ Ω m² in the ab plane and 48.0 along c, with a harmonic mean of 18.6."]}, "run_times": {"this_property": ["r²SCAN single point with band energies, 2 runs (6 atoms, 486 k-points): 10 s (bands at 56 k-points) and 15 s (bands at 162 k-points) on 4 vCPUs (AMD EPYC).", "r²SCAN single point with band energies, 5 runs (6 atoms, 486 k-points): from 8 s (bands at 320 k-points) to 12 s (bands at 850 k-points) on 16 vCPUs (AMD EPYC), summing to 50 s.", "BoltzTraP2, band interpolation and Boltzmann transport, 4 runs (6 atoms, 6 bands): from 12 s (56 irreducible k-points) to 21 s (308 irreducible k-points) on 4 vCPUs (AMD EPYC), summing to 64 s.", "Together these used 19 vCPU-minutes."]}}